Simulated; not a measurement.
{"formula": "MnAuZn2", "space_group": "I4/mmm", "property": "Bader charges", "method": {"name": "r²SCAN, with Bader's analysis of the density", "program": "our DFT code", "known_error": "In our tests on over 100 crystals, our DFT code's and VASP's mean charges of an element differed by 0.01 e in the median, and by about 0.3 e at most, in perchlorates, where our DFT code's match a calculation with all the electrons."}, "notes": ["A Bader charge is not an oxidation state: in a salt it's usually smaller, and in an alloy it also counts how the atoms share the space.", "Our own script averages the atoms' charges, and gives any maximum of the density on a bond between two like atoms of a non-metal or metalloid to those atoms.", "Electrons between the atoms, as in an electride, count as an atom's unless the density has a maximum there.", "The values leave out spin–orbit coupling.", "The remaining notes are on the crystal's structure and ground state.", "r²SCAN can give a metal moments that are too large, or that the real one lacks, and can choose the wrong order."], "caution": "The crystal's structure or ground state is in some doubt; see the notes after the results.", "values": {"mean_charges_e": {"Mn": 0.7, "Au": -1.1, "Zn": 0.2}, "mean_basin_volumes_Å3": {"Mn": 12.3, "Au": 21.4, "Zn": 13.0}}, "structure": {"cell": {"a": 4.161, "c": 6.899}, "sites": [["Mn", "2a", 0, 0, 0], ["Au", "2b", 0, 0, 0.5], ["Zn", "4d", 0, 0.5, 0.25]], "relaxed_in": "r²SCAN", "starting_structure": "a calculated one from the Alexandria database"}, "ground_state": {"method": "r²SCAN", "program": "our DFT code", "energy_above_hull_meV_per_atom": 33, "magnetic_order": "ferromagnetic", "kind_of_order_is_decided_in_this_method": false}, "notes_on_the_results": {"notes": ["The remaining notes are on the crystal's structure and ground state.", "The magnetic order is undecided, since the lowest states are too close to rank with confidence."]}, "run_times": {"this_property": ["Our DFT code, r²SCAN single point with Bader charges (4 atoms, 3,456 k-points, spin-polarised): 1.8 min on 4 vCPUs (Intel Xeon)."]}}